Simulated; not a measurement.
{"formula": "PbO2", "space_group": "Pnma", "property": "electric field gradients and quadrupole couplings", "method": {"name": "r²SCAN", "program": "dft", "known_error": "In our tests on 74 crystals, 83 quadrupole couplings of various elements lay typically 10% from the measured ones, and within 25% four times in five, though small ones can be far off."}, "notes": ["The gradients are for atoms at rest. Vzz is the tensor's principal value of largest size. A coupling is the size of eQVzz/h, for the isotope's tabulated quadrupole moment Q (Stone, IAEA, INDC(NDS)-0833, 2021). A site's number counts its element's sites in the structure's order.", "Spin–orbit coupling is left out, which can move the gradients at and beside Pb. In our tests it moved some heavy elements' by next to nothing, and Bi's in Bi₂Se₃ by over half.", "We haven't compared a gradient at Pb with measurement, so the known error doesn't cover it."], "caution": "Some of these results are doubtful; see the notes after them.", "structure": {"cell": {"a": 8.086, "b": 3.512, "c": 5.634}, "sites": [["Pb", "4c", 0.1643, 0.25, 0.1499], ["O", "4c", 0.3642, 0.25, 0.8816], ["O", "4c", 0.3899, 0.25, 0.3956]], "relaxed_in": "r²SCAN", "starting_structure": "a calculated one from the Materials Project"}, "values": {"sites": {"Pb": {"Vzz_1e21_V_per_m2": 4.52, "asymmetry": 0.78}, "O1": {"Vzz_1e21_V_per_m2": -8.85, "asymmetry": 0.11, "Vzz_axis": "at 71° to its shortest bond (to Pb)", "isotope": "17O", "quadrupole_coupling_size_MHz": 5.48, "highest_NQR_line_MHz": 1.64}, "O2": {"Vzz_1e21_V_per_m2": 3.14, "asymmetry": 0.07, "Vzz_axis": "along a (towards a neighbouring Pb)", "isotope": "17O", "quadrupole_coupling_size_MHz": 1.94, "highest_NQR_line_MHz": 0.582}}}, "ground_state": {"method": "r²SCAN", "program": "dft", "energy_above_hull_meV_per_atom": 65, "magnetic_order": "none"}, "notes_on_the_results": {"notes": ["By Löwdin's projections, O1's p orbital along the axis of Vzz holds 1.79 electrons, and the two across it 1.55 each on average; O2's p orbital along the axis of Vzz holds 1.59 electrons, and the two across it 1.67 each on average. These counts move charge from anions to cations, so they compare only between sites with like neighbours, and to about 0.03 electron. They can explain a change of tens of percent in a gradient, but no smaller one.", "At Pb, a coarser mesh of k-points may change the gradient by up to a quarter, or by 0.04 × 10²¹ V/m² where it is small.", "The remaining notes are on the crystal's structure and ground state.", "The crystal lies 65 meV per atom above another structure of this formula, a measured one (COD 9014175) in space group P4_2/mnm.", "The ground state's bands, in r²SCAN, touch or overlap only slightly, and that functional can close a real gap."]}, "run_times": {"this_property": ["r²SCAN single point with electric field gradients (12 atoms, 1,188 k-points): 13 s on 16 vCPUs (AMD EPYC).", "r²SCAN single point with electric field gradients (12 atoms, 560 k-points): 10 s on 4 vCPUs (AMD EPYC).", "r²SCAN single point (12 atoms, 560 k-points): 31 s on 4 vCPUs (AMD EPYC).", "Together these used 6.2 vCPU-minutes."]}}